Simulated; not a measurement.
{"material": "amorphous Ho₀.₉Ta₀.₁O₁.₆ on 4H-SiC", "family": "amorphous insulators on GaN and silicon carbide", "design": {"channel": "4H-SiC", "host": "Ho", "guest": "Ta", "share": 0.1, "nitrogen": 0}, "what": "one cell of amorphous Ho₀.₉Ta₀.₁O₁.₆", "formula": "Ho34Ta4O61", "method": "Quenched from the melt with the learned potential PET-MAD, which also gave the vibrations, and relaxed with its cell in r²SCAN (our DFT code). The gap with vibrations is from one snapshot, so its difference from the gap at rest is noisy. A gap is at Γ. It passes over one filled level for every 20 anions, and up to as many empty ones that are spread over fewer than ten atoms. The optical permittivity is from r²SCAN in VASP.", "check_against_measurements": {"summary": "Barriers for holes were compared with 18 photoemission values from three groups, mostly of simple oxides on GaN. A change of insulator within one group's values was 0.63 eV off, against 1.03 eV for predicting no change, but among the metal oxides alone it was hardly better than predicting no change. Barriers for electrons failed the same check (1.6 eV off, no better than no change), and oxynitrides, the interface's own dipole and the other properties are unchecked.", "properties": {"barrier for holes": {"bar": "missed, with an error in a change of 0.63 eV, where 0.5 was allowed and predicting no change gives 1.03", "least_change_taken_as_resolved": "0.65 eV"}}, "failed": {"barrier for electrons": "an error in a change of 1.63 eV, against a bar of 0.50 and 1.60 for predicting no change"}}, "known_limit": "Against 12 measured cases on GaN and SiC, ten of this method's conduction edges were within about 0.8 eV, as often high as low. MgO's was about 3 eV too low, and that of an oxide of Al and Ti 1.5 eV too high. So a change in the barrier for electrons between insulators was no better than predicting none. Where our DFT code holds a lanthanide's 4f shell in the core, it uses pslibrary's PAW files with an added f projector. That projector was set by agreement with VASP, so a repeat in VASP isn't wholly independent.", "caveats": ["The learned potential treated Ho as Y. DFT has Ho with its 4f shell in the core, so the edges leave out any 4f levels.", "By our own rule, a cell is partly crystallised if its cations' strongest Bragg peak is over half a perfect crystal's. Glassy ones have 0.15 to 0.4 of it, and some lie between.", "The hybrid's gaps of these glasses can miss those of real films by about 2 eV either way. Silica's is 9.9 eV against a measured 8.9 (Afanas'ev and Stesmans, 2000), and MgO's barriers on GaN are 2.3 eV for holes and 0.1 for electrons, against a measured 1.2 and 2.8 (Supardan and colleagues, 2019)."], "quench_ps": 13.8, "partly_crystallised": false, "density_g_cm3": 8.475, "optical_permittivity_zz": 3.797, "gap_ev": {"r2scan": 4.392, "hse06": 5.388, "dielectric_dependent_pbe0": 6.249, "dielectric_dependent_pbe0_with_vibrations": 6.023}, "cations": {"Ho": {"anions_around": 6.294, "median_bond_angstrom": 2.282}, "Ta": {"anions_around": 5.75, "median_bond_angstrom": 1.974}}, "largest_force_left_ev_angstrom": 0.028, "structure_from_learned_potential": {"lattice_angstrom": [[11.372, 0.0, 0.0], [0.0, 11.372, 0.0], [0.0, 0.0, 11.372]], "sites_fractional": [["Ta", 0.0588, 0.8521, 0.7229], ["Ta", 0.4129, 0.7357, 0.1454], ["O", 0.8641, 0.2007, 0.1586], ["Ho", 0.5101, 0.9717, 0.9351], ["Ho", 0.7561, 0.1379, 0.0032], ["O", 0.3589, 0.1241, 0.2649], ["Ho", 0.0959, 0.4988, 0.4589], ["Ho", 0.1349, 0.7571, 0.0257], ["O", 0.8568, 0.9766, 0.3313], ["O", 0.607, 0.1211, 0.8666], ["Ho", 0.2718, 0.9945, 0.1409], ["O", 0.7171, 0.0297, 0.6209], ["O", 0.2391, 0.4247, 0.7684], ["Ho", 0.9086, 0.8048, 0.3905], ["O", 0.7918, 0.2705, 0.4478], ["O", 0.4566, 0.6046, 0.0398], ["O", 0.0738, 0.8755, 0.8829], ["Ho", 0.6109, 0.3464, 0.4551], ["O", 0.8302, 0.9673, 0.0888], ["O", 0.5115, 0.3544, 0.2754], ["Ho", 0.6058, 0.6782, 0.921], ["Ho", 0.4328, 0.0174, 0.4013], ["Ta", 0.9938, 0.2, 0.8286], ["O", 0.5481, 0.4934, 0.8501], ["O", 0.8747, 0.4982, 0.8036], ["O", 0.7546, 0.746, 0.2772], ["O", 0.0467, 0.3707, 0.3229], ["O", 0.7894, 0.7545, 0.5214], ["Ho", 0.8647, 0.3463, 0.2765], ["O", 0.5468, 0.7357, 0.5624], ["Ho", 0.3517, 0.5246, 0.8943], ["O", 0.2606, 0.3829, 0.2097], ["Ho", 0.5534, 0.123, 0.6715], ["O", 0.0985, 0.0631, 0.3749], ["Ho", 0.8543, 0.6301, 0.1654], ["Ho", 0.7384, 0.0779, 0.4466], ["Ho", 0.4809, 0.2151, 0.1381], ["Ho", 0.9799, 0.0449, 0.1952], ["O", 0.676, 0.8642, 0.885], ["Ho", 0.2009, 0.7679, 0.3395], ["O", 0.55, 0.1614, 0.4781], ["O", 0.253, 0.6592, 0.1774], ["Ho", 0.8693, 0.874, 0.9268], ["Ho", 0.547, 0.3077, 0.8609], ["Ho", 0.8616, 0.6378, 0.6614], ["Ho", 0.1213, 0.4974, 0.1603], ["O", 0.7264, 0.4915, 0.2848], ["O", 0.9806, 0.4906, 0.6011], ["O", 0.2437, 0.3626, 0.4741], ["O", 0.4006, 0.3434, 0.9936], ["O", 0.0338, 0.0053, 0.6311], ["O", 0.2475, 0.6133, 0.4341], ["O", 0.9207, 0.0659, 0.8965], ["O", 0.6546, 0.3199, 0.041], ["O", 0.0756, 0.8349, 0.4772], ["O", 0.8228, 0.266, 0.8437], ["Ho", 0.5852, 0.483, 0.1466], ["Ho", 0.3822, 0.7998, 0.6442], ["O", 0.2152, 0.8909, 0.677], ["O", 0.1633, 0.5659, 0.9685], ["Ho", 0.682, 0.9123, 0.1999], ["O", 0.4921, 0.6318, 0.267], ["O", 0.1114, 0.8842, 0.1785], ["O", 0.4927, 0.9375, 0.7232], ["O", 0.3729, 0.8621, 0.2556], ["Ta", 0.1558, 0.9896, 0.5168], ["O", 0.5532, 0.8124, 0.0825], ["O", 0.0658, 0.6849, 0.7154], ["O", 0.4094, 0.2321, 0.743], ["O", 0.036, 0.3301, 0.9298], ["O", 0.7203, 0.574, 0.035], ["O", 0.8853, 0.8335, 0.731], ["O", 0.6926, 0.6674, 0.7514], ["O", 0.5979, 0.0646, 0.1025], ["O", 0.2709, 0.1142, 0.5277], ["O", 0.7315, 0.5143, 0.557], ["O", 0.2977, 0.8914, 0.4691], ["Ho", 0.2472, 0.2633, 0.6599], ["Ho", 0.8297, 0.4169, 0.9658], ["O", 0.4155, 0.6648, 0.7745], ["O", 0.1448, 0.1466, 0.133], ["O", 0.1596, 0.1633, 0.8224], ["O", 0.607, 0.9594, 0.3642], ["Ho", 0.8278, 0.3567, 0.6485], ["O", 0.0177, 0.6404, 0.3038], ["Ho", 0.6477, 0.648, 0.4167], ["Ho", 0.0707, 0.5022, 0.7991], ["Ho", 0.6795, 0.851, 0.6756], ["Ho", 0.5639, 0.5507, 0.6663], ["O", 0.5032, 0.4996, 0.4867], ["O", 0.9438, 0.7272, 0.0296], ["O", 0.3252, 0.8331, 0.0246], ["O", 0.6297, 0.3222, 0.6653], ["Ho", 0.3681, 0.4868, 0.3563], ["O", 0.9336, 0.4602, 0.123], ["O", 0.0006, 0.2616, 0.6761], ["Ho", 0.2336, 0.2404, 0.9808], ["Ho", 0.1983, 0.2359, 0.3274], ["O", 0.3669, 0.0985, 0.0108]]}, "structure_after_r2scan": {"lattice_angstrom": [[11.297, -0.138, -0.221], [-0.138, 11.422, 0.095], [-0.221, 0.095, 11.101]], "sites_fractional": [["Ta", 0.0643, 0.856, 0.7311], ["Ta", 0.4053, 0.7337, 0.1462], ["O", 0.8647, 0.1876, 0.1764], ["Ho", 0.5142, 0.9763, 0.9342], ["Ho", 0.7625, 0.1435, 0.0087], ["O", 0.3593, 0.1172, 0.2616], ["Ho", 0.0894, 0.5002, 0.442], ["Ho", 0.1301, 0.7446, 0.0278], ["O", 0.854, 0.9732, 0.3356], ["O", 0.6116, 0.1248, 0.8636], ["Ho", 0.2696, 0.9862, 0.1337], ["O", 0.7193, 0.0346, 0.6201], ["O", 0.2454, 0.4274, 0.7529], ["Ho", 0.9053, 0.8049, 0.3967], ["O", 0.7951, 0.2778, 0.4507], ["O", 0.4504, 0.6068, 0.0384], ["O", 0.0761, 0.8817, 0.8943], ["Ho", 0.6123, 0.3523, 0.4485], ["O", 0.8293, 0.9647, 0.0891], ["O", 0.4965, 0.3556, 0.2764], ["Ho", 0.5956, 0.6905, 0.9208], ["Ho", 0.4362, 0.0124, 0.4012], ["Ta", 0.9986, 0.2143, 0.8494], ["O", 0.5764, 0.4873, 0.8609], ["O", 0.879, 0.4967, 0.7956], ["O", 0.752, 0.7431, 0.2769], ["O", 0.0443, 0.3722, 0.3001], ["O", 0.7829, 0.7575, 0.5238], ["Ho", 0.8569, 0.3444, 0.2686], ["O", 0.5462, 0.731, 0.564], ["Ho", 0.352, 0.5193, 0.8923], ["O", 0.2483, 0.3543, 0.1728], ["Ho", 0.5566, 0.1258, 0.6644], ["O", 0.1, 0.0633, 0.3748], ["Ho", 0.8541, 0.6291, 0.1725], ["Ho", 0.7419, 0.0838, 0.4432], ["Ho", 0.4897, 0.2088, 0.1426], ["Ho", 0.982, 0.0364, 0.1994], ["O", 0.6765, 0.8704, 0.882], ["Ho", 0.1952, 0.7655, 0.3414], ["O", 0.557, 0.1639, 0.4671], ["O", 0.2486, 0.6526, 0.1798], ["Ho", 0.8706, 0.878, 0.9282], ["Ho", 0.5419, 0.3018, 0.8597], ["Ho", 0.8645, 0.6447, 0.665], ["Ho", 0.1022, 0.4558, 0.1154], ["O", 0.7153, 0.485, 0.2926], ["O", 0.9816, 0.5017, 0.5901], ["O", 0.2387, 0.3609, 0.4616], ["O", 0.4103, 0.3481, 0.9931], ["O", 0.0491, 0.012, 0.6362], ["O", 0.2465, 0.6117, 0.4396], ["O", 0.9265, 0.0741, 0.9068], ["O", 0.6534, 0.3176, 0.053], ["O", 0.0776, 0.8362, 0.4818], ["O", 0.8325, 0.2774, 0.8663], ["Ho", 0.572, 0.4831, 0.1455], ["Ho", 0.3852, 0.7938, 0.6426], ["O", 0.2233, 0.8859, 0.6849], ["O", 0.1688, 0.5641, 0.9549], ["Ho", 0.6834, 0.9101, 0.2016], ["O", 0.4898, 0.6295, 0.269], ["O", 0.1106, 0.8751, 0.1815], ["O", 0.4956, 0.9372, 0.712], ["O", 0.371, 0.859, 0.257], ["Ta", 0.164, 0.9882, 0.5198], ["O", 0.545, 0.8184, 0.0789], ["O", 0.0646, 0.6883, 0.7296], ["O", 0.4095, 0.2292, 0.7369], ["O", 0.0655, 0.336, 0.9551], ["O", 0.7042, 0.5914, 0.0473], ["O", 0.8897, 0.8415, 0.7282], ["O", 0.7009, 0.6716, 0.7594], ["O", 0.6041, 0.0645, 0.1027], ["O", 0.2815, 0.114, 0.5272], ["O", 0.7311, 0.5195, 0.5604], ["O", 0.3011, 0.8881, 0.4721], ["Ho", 0.2422, 0.2607, 0.6589], ["Ho", 0.7834, 0.4466, 0.9485], ["O", 0.432, 0.6596, 0.7806], ["O", 0.1439, 0.1311, 0.1288], ["O", 0.1605, 0.1707, 0.8295], ["O", 0.6088, 0.9595, 0.3651], ["Ho", 0.8296, 0.3636, 0.6435], ["O", 0.0063, 0.6467, 0.3176], ["Ho", 0.6449, 0.6467, 0.4164], ["Ho", 0.0739, 0.4962, 0.7828], ["Ho", 0.6807, 0.8532, 0.6714], ["Ho", 0.5713, 0.5503, 0.6707], ["O", 0.5006, 0.4971, 0.4888], ["O", 0.9374, 0.7234, 0.0286], ["O", 0.3142, 0.8282, 0.0215], ["O", 0.6335, 0.3212, 0.6665], ["Ho", 0.3616, 0.4882, 0.3587], ["O", 0.9055, 0.4573, 0.1068], ["O", 0.0058, 0.287, 0.6953], ["Ho", 0.2446, 0.2387, 0.9949], ["Ho", 0.2016, 0.2288, 0.3181], ["O", 0.376, 0.0973, 0.0116]]}, "run_times": ["r²SCAN and HSE06 on the channel's crystal in our DFT code (8 atoms): 8 s on 16 vCPUs (Intel Xeon).", "melt, quench and vibrations of the glass with PET-MAD, 6 runs (99 atoms): 1,406 to 3,308 s each on 4 vCPUs (AMD EPYC).", "r²SCAN relaxation of the glass in our DFT code, 6 runs (99 atoms): 141 to 922 s each on 16 vCPUs (Intel Xeon).", "levels of the glass in our DFT code, once with HSE06 and twice with dielectric-dependent PBE0, 6 runs (99 atoms): 280 to 731 s each on 16 vCPUs (Intel Xeon).", "melt and quench of the insulator on the channel with PET-MAD, 10 runs (268 atoms): 1,017 to 1,616 s each on 16 vCPUs (AMD EPYC).", "r²SCAN relaxation of the stack in our DFT code, 10 runs (364 atoms): 247 to 545 s each on 16 vCPUs (Intel Xeon)."]}